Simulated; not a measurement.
{"formula": "TlIrBr6", "space_group": "C2/m", "property": "relaxed structure and formation energy", "method": {"name": "r²SCAN+rVV10", "program": "dft", "known_error": "On crystals of molecules or chains in our tests, it missed measured formation enthalpies by 0.07 eV per atom and volumes by 3% on average. Its competing phases and elements may have used any of our builds. Put on one zero, their energies agreed within 0.13 meV per atom in nine of ten, but about one magnetic run in fifty ended in another state."}, "notes": ["A learned potential took the relaxation's first steps, and DFT finished it. No distortion of lower symmetry was looked for, except any that an order of spins or orbitals brings, so the crystal may be unstable against one.", "The values with spin–orbit coupling rest on a further run, with no atom moved. All the others leave it out.", "The hull is built from a list of measured and predicted phases of these elements, in the same method. Most of those were relaxed by a learned potential and then loosely by DFT, which in a few left the potential's cell as it was.", "In our tests the cohesive energies of 22 transition metals missed by 0.4 eV per atom on average, and a compound carries its elements' errors in proportion.", "Without spin–orbit coupling, which lowers free atoms of Tl, Pb, Bi and Po, the cohesive energy is too high.", "A label such as Br1 counts that element's sites, in the structure's order.", "The formation energy is relative to hcp Tl, fcc Ir and solid Br₂.", "Our list of phases has no other structure of this formula, so none was compared."], "caution": "Some of these results are doubtful; see the notes after them.", "structure": {"cell": {"a": 8.193, "b": 9.98, "c": 7.038, "beta": 112.67}, "sites": [["Tl", "2a", 0, 0, 0], ["Ir", "2c", 0, 0, 0.5], ["Br", "4i", 0.2649, 0, 0.4105], ["Br", "8j", 0.1264, 0.1726, 0.7711]], "relaxed_in": "r²SCAN+rVV10", "before_relaxation": {"source": "a calculated one from the Alexandria database", "space_group": "C2/m", "cell": {"a": 8.695, "b": 10.894, "c": 7.161, "beta": 112.02}, "sites": [["Tl", "2a", 0, 0, 0], ["Ir", "2c", 0, 0, 0.5], ["Br", "4i", 0.2482, 0, 0.4035], ["Br", "8j", 0.1219, 0.1588, 0.7672]]}}, "values": {"formation_energy_eV_per_atom": -0.429, "energy_above_hull_meV_per_atom": 53, "cohesive_energy_eV_per_atom": 2.78, "band_gap_eV": 0.74, "gap_is_direct": false, "least_direct_gap_eV": 0.97, "density_g_per_cm3": 5.48, "volume_Å3_per_atom": 33.19, "magnetic_order": "none", "formation_energy_with_spin_orbit_eV_per_atom": -0.42, "band_gap_with_spin_orbit_eV": 0.73, "least_direct_gap_with_spin_orbit_eV": 0.88, "dimensions_of_bonding": 1, "is_polar": false, "nearest_neighbours_Å": {"Ir–Br": 2.48, "Tl–Br": 2.81}, "neighbours": {"Tl": "6 Br (4 at 2.81 and 2 at 2.87 Å)", "Ir": "6 Br at 2.48 Å [IrBr₆ octahedron]", "Br1": "1 Ir at 2.48 Å and 1 Tl at 2.87 Å (Ir–Br–Tl 82°)", "Br2": "1 Ir at 2.48 Å and 1 Tl at 2.81 Å (Ir–Br–Tl 83°)"}, "shortest_distances_of_other_pairs_Å": {"Tl–Ir": 3.52}, "lowest_mixture_of_other_formulas": [{"formula": "TlBr3", "space_group": "C2/m", "share_of_atoms": 0.5, "formation_energy_eV_per_atom": -0.577, "structure_is_by_analogy": true}, {"formula": "IrBr3", "space_group": "Fddd", "share_of_atoms": 0.5, "formation_energy_eV_per_atom": -0.388, "structure_is_by_analogy": true}], "energy_above_that_mixture_meV_per_atom": 53}, "notes_on_the_results": {"notes": ["Through its 6 Br, Tl shares faces with 2 Ir. Through its 6 Br, Ir shares faces with 2 Tl.", "The strongest bonds, judged by their lengths, form chains, and the shortest contact between those is Br–Br at 3.44 Å.", "No moments survive from a start with parallel spins.", "The band gap is indirect, from the zone-boundary point k = (0, 1, 0) to a point near k = (0.83, 0, −0.53). The least direct gap lies at the zone-boundary point k = (0, 1, 0). Here k is in the reciprocal axes of the conventional cell.", "In our tests on compounds of Rh, Ir, Pd, Pt or Au with oxygen or a halogen, so narrow a gap in r²SCAN+rVV10 was typically 45 to 65% narrower than HSE06's, which may itself be too wide."]}, "run_times": {"relaxation_and_ground_state": ["The learned potential PET-MAD, first guess at the structure, which DFT may not use (8 atoms): 11 s on 4 vCPUs (Intel Xeon).", "r²SCAN+rVV10 single point, 2 runs (8 atoms): 4 s (45 k-points) and 11 s (36 k-points, spin-polarised) on 4 vCPUs.", "r²SCAN+rVV10 single point (8 atoms, 192 k-points): 6 s on 16 vCPUs (Intel Xeon).", "r²SCAN+rVV10 relaxation, 2 runs (8 atoms): 10 s (84 k-points, 7 steps) and 12 s (160 k-points, 3 steps) on 16 vCPUs.", "r²SCAN+rVV10 single point with band energies (8 atoms, 100 k-points, bands at 151 k-points): 8 s on 16 vCPUs (AMD EPYC).", "r²SCAN+rVV10 single point with band energies, 2 runs (8 atoms, 100 k-points): 11 s (bands at 10 k-points) and 12 s (bands at 31 k-points) on 4 vCPUs (AMD EPYC).", "r²SCAN+rVV10+SOC single point with band energies (8 atoms, 45 k-points, bands at 13 k-points): 8 s on 16 vCPUs (AMD EPYC).", "Together these used 15 vCPU-minutes."]}}